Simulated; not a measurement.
{"formula": "Rb4Fe2O5", "space_group": "C2/c", "property": "dielectric response", "method": {"name": "r²SCAN+U (U = 2.5 eV on Fe) finite displacements for the vibrations and the Born charges, by forces and Berry phases, and HSE06 perturbation theory for the electronic permittivity, at 0 K, in its magnetic order", "program": "dft", "known_error": "In our tests of this method on magnetic insulators in which HSE06 gave a value, most of them with a U, the electronic permittivity was typically 5% from the measured one (12 crystals, whose mean errors reached 10%), and the static one typically 7% (15, many measured at room temperature, whose mean errors reached 21%)."}, "notes": ["Perturbation theory here doesn't take r²SCAN with spin, so the electronic permittivity is HSE06's, on the same structure.", "The indices and the reflectance, at normal incidence, hold well below the gap and above the vibrations, and the polarisability is by Clausius and Mossotti's relation. A single permittivity is a mean over directions, and the single index and the reflectance follow from the mean electronic permittivity. The principal indices are listed lowest first, and the birefringence is their spread.", "Tensors have x along a and y in the plane of a and b, and a Born tensor is that of the atom at its site's listed position, with a row for each direction of the field. An element's sites are numbered in the structure's order.", "The listed frequencies are harmonic, at Γ and transverse, with each degenerate set given once. Stability away from Γ wasn't calculated.", "The remaining notes are on the crystal's structure and ground state.", "In our tests on oxides, the gap in r²SCAN with a U missed measured ones by 0.5 eV on average, and was about as often too wide as too narrow.", "r²SCAN+U can choose the wrong magnetic order, or give one to a crystal that really has none."], "caution": "The crystal's structure or ground state is in some doubt; see the notes after the results.", "structure": {"cell": {"a": 7.122, "b": 17.53, "c": 7.255, "beta": 104.42}, "sites": [["Rb", "4e", 0, 0.0216, 0.25], ["Rb", "4e", 0, 0.4632, 0.25], ["Rb", "8f", 0.1466, 0.3211, 0.6133], ["Fe", "8f", 0.1494, 0.1549, 0.9032], ["O", "4c", 0.25, 0.25, 0], ["O", "8f", 0.1284, 0.1481, 0.6324], ["O", "8f", 0.2172, 0.4228, 0.9578]], "relaxed_in": "r²SCAN+U (U = 2.5 eV on Fe)", "starting_structure": "a calculated one from the Materials Project"}, "values": {"static_permittivity": 8.94, "electronic_permittivity": 3.01, "ionic_permittivity": 5.93, "refractive_index": 1.73, "principal_refractive_indices": [1.629, 1.761, 1.807], "birefringence": 0.177, "reflectance_below_the_gap": 0.072, "electronic_polarisability_Å3_per_formula_unit": 21.0, "static_permittivity_tensor": [[8.05, 0, 1.24], [0, 8.46, 0], [1.24, 0, 10.3]], "electronic_permittivity_tensor": [[2.86, 0, 0.29], [0, 3.1, 0], [0.29, 0, 3.05]], "born_charges_e": [{"site": "Rb1", "mean": 1.22, "tensor": [[1.07, 0, -0.09], [0, 1.37, 0], [-0.16, 0, 1.21]]}, {"site": "Rb2", "mean": 1.3, "tensor": [[1.36, 0, 0.03], [0, 1.41, 0], [0.1, 0, 1.13]]}, {"site": "Rb3", "mean": 1.18, "tensor": [[1.25, 0.08, -0.09], [0.08, 1.05, -0.07], [-0.09, -0.05, 1.25]]}, {"site": "Fe", "mean": 2.27, "tensor": [[1.95, 0.1, 0.8], [0.02, 2.45, -0.02], [0.8, 0.09, 2.42]]}, {"site": "O1", "mean": -1.87, "tensor": [[-1.29, -0.77, -0.52], [-0.53, -2.75, -0.66], [-0.53, -0.99, -1.57]]}, {"site": "O2", "mean": -1.81, "tensor": [[-2.13, 0.01, -0.05], [0.17, -1.15, -0.09], [-0.03, 0.01, -2.15]]}, {"site": "O3", "mean": -1.97, "tensor": [[-1.64, 0.39, -0.38], [0.4, -2.37, 0.58], [-0.39, 0.59, -1.92]]}], "infrared_active_frequencies_cm-1": [32, 44, 59, 68, 74, 78, 89, 91, 98, 100, 107, 113, 128, 137, 138, 146, 190, 200, 228, 228, 252, 253, 263, 292, 319, 416, 474, 504, 568, 638, 657, 715, 752], "permittivity_that_each_adds": [0.78, 0.01, 0.0, 0.29, 0.01, 0.02, 0.11, 0.47, 0.14, 0.74, 0.27, 0.24, 0.23, 0.05, 0.81, 0.36, 0.0, 0.11, 0.0, 0.09, 0.05, 0.0, 0.18, 0.16, 0.01, 0.0, 0.31, 0.19, 0.01, 0.07, 0.19, 0.04, 0.02], "other_optical_frequencies_cm-1": [54, 65, 68, 71, 76, 77, 78, 92, 93, 94, 105, 129, 133, 139, 143, 160, 169, 188, 222, 237, 243, 269, 298, 369, 413, 511, 512, 576, 653, 700], "highest_polar_longitudinal_frequency_cm-1": 766}, "ground_state": {"method": "r²SCAN+U", "program": "dft", "energy_above_hull_meV_per_atom": 0, "magnetic_order": "antiferromagnetic"}, "notes_on_the_results": {"notes": ["Of the 5.93 that the ions add to the mean permittivity, 0.81 comes from the vibration at 138 cm⁻¹ (kinetic energy 41% Rb, 37% O and 22% Fe), 0.78 from that at 32 cm⁻¹ (89% Rb) and 0.74 from that at 100 cm⁻¹ (48% Rb, 31% O and 22% Fe). The polar vibrations' mean frequency, weighted by what each adds and taken over inverse squares, is 74 cm⁻¹.", "The lowest optical vibration's kinetic energy is 89% Rb, and the highest one's 93% O.", "The structure's symmetry forbids piezoelectricity.", "For comparison, the crystal was relaxed again and calculated wholly in PBEsol, with a U of 3.5 eV on Fe. Its volume there is 2.3% smaller. Its gap on the k-mesh is then 2.43 eV. That gives a mean electronic permittivity of 3.53 and a static one of 10.5, with the lowest vibration at 28 cm⁻¹. That relaxation, and any run in PBEsol with phonons or Berry phases, count in this record's times, but not in its values.", "The remaining notes are on the crystal's structure and ground state.", "Learned potentials relaxed some other structures of this formula and put them higher, and DFT didn't calculate them, so one may still be lower."]}, "run_times": {"this_property": ["r²SCAN+U finite-difference Γ-point phonons with their ground state (22 atoms, 36 k-points, spin-polarised): 8.1 min on 16 vCPUs (AMD EPYC).", "r²SCAN+U single point with Berry-phase polarisation, 34 runs (22 atoms, 4×4×4 k-mesh, spin-polarised): 25 to 87 s each on 16 vCPUs, summing to 28 min.", "HSE06 single point (22 atoms, 12 k-points, spin-polarised): 44 s on 16 vCPUs (AMD EPYC).", "HSE06 DFPT permittivity and Born charges with their ground state (22 atoms, 12 k-points, further k-points of its own for the field's response, spin-polarised): 10 min on 32 vCPUs (Intel Xeon).", "PBEsol+U single point (22 atoms, 24 k-points, spin-polarised): 32 s on 4 vCPUs (AMD EPYC).", "PBEsol+U single point (22 atoms, 108 k-points, spin-polarised): 38 s on 16 vCPUs (AMD EPYC).", "PBEsol+U relaxation (22 atoms, 24 k-points, spin-polarised, 5 steps): 21 s on 16 vCPUs (AMD EPYC).", "PBEsol+U single point with band energies, 2 runs (22 atoms, 108 k-points, spin-polarised): 43 s (bands at 27 k-points) and 57 s (bands at 81 k-points) on 16 vCPUs (AMD EPYC).", "PBEsol+U DFPT Γ-point phonons, permittivity and Born charges with their ground state (22 atoms, 36 k-points, further k-points of its own for the field's response, spin-polarised): 4.8 min on 16 vCPUs (Intel Xeon).", "Together these used 17 vCPU-hours."]}}